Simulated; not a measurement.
{"formula": "RuSi", "space_group": "Pm-3m", "property": "dilute substitutional solute", "of": {"solute": "Mo"}, "method": {"name": "r²SCAN supercell, relaxed in a fixed cell and corrected for its strain", "program": "dft", "known_error": "In pure non-magnetic metals, plain r²SCAN missed 22 measured heats of solution by 0.13 eV on average and up to 0.5, 32 changes of volume by 0.6 Å³ and up to 3.8, with transition metals' the worst, and 18 bindings with a vacancy by 0.07 eV and up to 0.2, and all three heats at saturation were 0.3 to 0.7 eV too high; no compound was checked."}, "notes": ["One atom of Mo took the place of one of Ru or Si in a supercell of 64 atoms that repeats every 10.1 Å, and the atoms were relaxed in the fixed cell. Each of two unlike sites was calculated.", "The remaining notes are on the crystal's structure and ground state.", "A real form can lie above another if it is made at high pressure or temperature. DFT can also misrank two forms, as r²SCAN puts rutile above anatase, and hcp Co above bcc."], "caution": "Some of these results are doubtful; see the notes after them.", "structure": {"cell": {"a": 2.913}, "sites": [["Ru", "1a", 0, 0, 0], ["Si", "1b", 0.5, 0.5, 0.5]], "relaxed_in": "r²SCAN", "starting_structure": "a calculated one from the Materials Project"}, "values": {"replaces": "Ru", "heat_of_solution_from_its_element_eV": 0.07, "chemical_potential_of_the_replaced_atom_for_that_heat_from_its_element_eV": -0.78, "heat_of_solution_at_saturation_eV": 0.41, "change_of_volume_Å3_per_solute_atom": 1.8, "strongest_binding_with_a_neighbouring_vacancy_that_is_not_rare_at_that_chemical_potential_eV": null}, "ground_state": {"method": "r²SCAN", "program": "dft", "energy_above_hull_meV_per_atom": 10, "magnetic_order": "none"}, "notes_on_the_results": {"notes": ["With a lone vacancy of Si, a check fails. It seems to shift the Fermi level of so small a supercell, which can make its energy far too high. So any figure below for the binding energy is only as calculated, and doesn't count as a value.", "Its heat of solution on Ru is 0.07 eV, counted from bcc Mo (space group Im-3m). That is for the growth of the host that favours the solute most, with a chemical potential, counted from the element at 0 K, of −0.78 eV for Ru, in equilibrium with solid Ru₂Si₃ from the Materials Project. The heat would be 1.24 eV on Si, in the growth that favours each. So those differences needn't be site preferences. The Mo prefers the site of Ru to that of Si by 1.95 eV where the host is grown poorest in Ru, and the site of Ru to that of Si by 0.38 eV where it is poorest in Si. At saturation the heat on Ru is 0.41 eV, with chemical potentials, counted from the elements at 0 K, of −0.31 eV for Mo and −0.75 eV for Ru, in equilibrium with solid Mo₅Si₃ from the Materials Project and solid MoSi₂ from the Materials Project. The higher the heat at saturation, the less dissolves.", "With the Mo on Ru, relaxing moves the nearest atoms: 8 Si by 0.01 Å inwards; 6 Ru by 0.05 Å outwards. The Mo stays on the site, and as nearest neighbours has 8 Si at 2.52 Å and 6 Ru at 2.97 Å. By the cell's stress and the host's bulk modulus, each atom of Mo would swell the crystal by 1.8 Å³, or 15% of a mean atom's volume. The Mo has next to no moment.", "On Si the Mo would change the volume by +6.2 Å³, has a moment of 1.18 μB, and has 8 Ru at 2.59 Å and 6 Si at 2.90 Å.", "Its binding energy with a vacancy of Si at 2.52 Å is −0.62 eV, so they repel. There the Mo, which is on Ru, moves 0.08 Å away from the empty site. With other neighbours it is −0.39 eV for Ru at 2.91 Å. Each is counted from the solute and the vacancy in cells of their own, with every cell corrected for its strain. A lone vacancy takes −0.07 eV on Si and 1.28 eV on Ru, in the growth for which the heat of solution is given. A kind that takes over 0.3 eV more than the cheapest is rare, and its binding doesn't count.", "No site between the atoms was calculated. Each cell was relaxed again after the Mo, or a lone vacancy's neighbour, had been pushed 0.3 Å off its place, so that no symmetry could hold it. That gained no more than 0.02 eV. A lower form may still have been missed. Zero-point motion and the entropy of vibrations are left out.", "The remaining notes are on the crystal's structure and ground state.", "The crystal lies 10 meV per atom above another structure of this formula, one from the Materials Project in space group P2_13."]}, "run_times": {"this_property": ["Choice of a supercell: 3 s on 16 vCPUs (AMD EPYC).", "r²SCAN single point, 3 runs (2 atoms, 6,912 k-points): 5 to 6 s each on 4 vCPUs (AMD EPYC), summing to 16 s.", "r²SCAN single point, 14 runs: from 23 s (64 atoms, 3×3×3 k-mesh, spin-polarised) to 2.1 min (63 atoms, 6×6×6 k-mesh) on 16 vCPUs (AMD EPYC), summing to 12 min.", "r²SCAN relaxation in a fixed cell, 19 runs (3×3×3 k-mesh): from 16 s (64 atoms, 4 steps) to 5.5 min (64 atoms, spin-polarised, 6 steps) on 16 vCPUs (AMD EPYC), summing to 19 min.", "Together these used 8.5 vCPU-hours.", "Its runs, timed or not, include those on the perfect crystal, but not any shared ones behind its elements' energies and its competing phases."]}}